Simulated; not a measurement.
{"formula": "Zr8Sb", "space_group": "I4/mmm", "property": "plasma frequency and Fermi velocity", "method": {"name": "r²SCAN", "program": "The DFT code and BoltzTraP2 26.3.1", "known_error": "In our tests on 28 metals, its plasma frequencies missed the measured ones by 13% in the median and were mostly too high, most of all in the magnets Fe and FeSn, at 1.7 and 2.6 times the measured."}, "notes": ["BoltzTraP2 interpolated the bands from 692 irreducible k-points. The sums over the Fermi surface are at 300 K, without spin–orbit coupling. The plasma frequency is Drude's, unscreened. All electrons are taken to have one mean free path λ, which isn't calculated. Correlations that make electrons heavier are left out."], "values": {"plasma_frequency_eV": 2.95, "rms_fermi_velocity_1e5_m_per_s": 2.79, "resistivity_times_mean_free_path_1e-16_ohm_m2": 17.5, "lowest_plasma_frequency_eV": 2.91, "highest_plasma_frequency_eV": 2.96, "resistivity_times_mean_free_path_along_best_axis_1e-16_ohm_m2": 16.8, "resistivity_times_mean_free_path_along_worst_axis_1e-16_ohm_m2": 17.9}, "structure": {"cell": {"a": 9.746, "c": 4.329}, "sites": [["Zr", "8h", 0.3342, 0.3342, 0], ["Zr", "8i", 0.3315, 0, 0], ["Sb", "2a", 0, 0, 0]], "relaxed_in": "r²SCAN", "starting_structure": "a calculated one from the Alexandria database"}, "ground_state": {"method": "r²SCAN", "program": "dft", "energy_above_hull_meV_per_atom": 71, "magnetic_order": "none"}, "notes_on_the_results": {"notes": ["The plasma frequency is 2.96 eV in the ab plane and 2.91 along c, with a root mean square of 2.95. On their own k-mesh, these sums have 0.97 states per eV and atom at the Fermi level.", "The resistivity times λ is 17.9 × 10⁻¹⁶ Ω m² in the ab plane and 16.8 along c, with a harmonic mean of 17.5."]}, "run_times": {"this_property": ["r²SCAN single point with band energies (9 atoms, 320 k-points, bands at 48 k-points): 16 s on 4 vCPUs (AMD EPYC).", "r²SCAN single point with band energies, 6 runs (9 atoms, 320 k-points): from 11 s (bands at 110 k-points) to 20 s (bands at 692 k-points) on 16 vCPUs (AMD EPYC), summing to 88 s.", "BoltzTraP2, band interpolation and Boltzmann transport, 4 runs (9 atoms, 9 bands): from 4 s (48 irreducible k-points) to 5 s (692 irreducible k-points) on 4 vCPUs (AMD EPYC), summing to 17 s.", "Together these used 26 vCPU-minutes."]}}